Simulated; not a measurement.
{"formula": "K3BiTe3", "space_group": "P2_13", "property": "band gap under pressure", "method": {"name": "r²SCAN+rVV10, from cells of slightly less and more volume with the shape and atoms relaxed, at 0 K", "program": "dft", "known_error": "In our tests of r²SCAN on nine mostly stiff crystals without moments, the gap's dE/d ln V was on average 1.0 eV from the measured one and its dE/dP 7 meV per GPa, though a soft crystal's error per GPa can be many times that."}, "notes": ["The slopes leave out spin–orbit coupling, which can change them.", "The remaining notes are on the crystal's structure and ground state.", "Without spin–orbit coupling, the gap in r²SCAN+rVV10 of a compound of Pb, Bi or Po can be far wider than the real one, as it is in PbTe and Bi₂Te₃.", "With spin–orbit coupling a gap in r²SCAN+rVV10 is usually too narrow, so it needn't be nearer the real one than the gap without."], "caution": "Some of these results are doubtful; see the notes after them.", "values": {"gap_slope_with_pressure_meV_per_GPa": -37.0, "gap_slope_with_log_volume_eV": 0.5, "least_direct_gap_slope_with_log_volume_eV": 0.35, "hydrostatic_bulk_modulus_GPa": 13.4}, "structure": {"cell": {"a": 10.274}, "sites": [["K", "4a", 0.0737, 0.0737, 0.0737], ["K", "4a", 0.319, 0.319, 0.319], ["K", "4a", 0.8287, 0.8287, 0.8287], ["Bi", "4a", 0.5385, 0.5385, 0.5385], ["Te", "12b", 0.0014, 0.729, 0.1196]], "relaxed_in": "r²SCAN+rVV10", "starting_structure": "a measured one from the Crystallography Open Database"}, "ground_state": {"method": "r²SCAN+rVV10", "program": "dft", "energy_above_hull_meV_per_atom": 0, "band_gap_eV": 1.75, "band_gap_with_spin_orbit_eV": 1.33, "magnetic_order": "none"}, "notes_on_the_results": {"notes": ["With 2% less and more volume (steps of 0.02 in ln V), and the shape and atoms relaxed, the pressure changes by +0.28 and −0.26 GPa, which is a bulk modulus of 13.4 GPa.", "The r²SCAN+rVV10 gap changes by −10 meV when squeezed and by +10 meV when stretched, so dE/d ln V is 0.50 eV and dE/dP is −37.0 meV per GPa.", "The least direct gap changes by −7 meV when squeezed and by +7 meV when stretched, so its dE/d ln V is 0.35 eV and its dE/dP is −26.4 meV per GPa.", "A slope of under 1 eV in the volume is within the method's error, so even its sign is unsure.", "The remaining notes are on the crystal's structure and ground state.", "The ground state's band edges weren't searched for again with spin–orbit coupling, so its gap with that may be too wide."]}, "run_times": {"this_property": ["r²SCAN+rVV10 relaxation in a fixed cell, 3 runs (28 atoms, 54 k-points): from 40 s (3 steps) to 51 s (4 steps) on 16 vCPUs (AMD EPYC), summing to 2.4 min.", "r²SCAN+rVV10 single point with band energies, 3 runs (28 atoms, 3×3×3 k-mesh, bands at 28 k-points): 39 to 50 s each on 16 vCPUs (AMD EPYC), summing to 2.3 min.", "Together these used 75 vCPU-minutes."]}}